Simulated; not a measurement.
{"formula": "NaCa2PuO6", "space_group": "P2_1/c", "property": "magnetic ground state among collinear orders", "method": {"name": "r²SCAN", "program": "dft", "known_error": "On compounds of Ce, Yb and the actinides in our tests, it told rightly whether a magnet has a net moment or is an antiferromagnet in 29 of 41, and gave moments to 30 of 43 that have no magnetic order."}, "notes": ["The moments are spins alone, and a site's is that within a sphere whose radius is about 0.4 of its atom's shortest bond.", "A label such as O1 counts that element's sites, in the structure's order.", "The values with spin–orbit coupling rest on a further run, with no atom moved and the spins started along c. All the others leave it out. A small change in an actinide's spin doesn't show that the coupling matters little.", "A partly filled 5f shell has several states in r²SCAN, and a calculation can end in one that is up to 0.1 eV per atom above the lowest, with another gap and another ranking of the magnetic orders.", "The moments on plutonium are the spins alone, without the orbital moment, which opposes the spin and is usually as large or larger. The real moments on plutonium, and their order, may be quite different, or they may vanish.", "r²SCAN puts the filled 5f levels of plutonium too high and the empty ones too low, so the real gap may be much wider than r²SCAN's, as it was by 1.5 to 2 eV in our tests of three dioxides.", "With spin–orbit coupling a gap in r²SCAN is usually too narrow, so it needn't be nearer the real one than the gap without."], "caution": "Some of these results are doubtful; see the notes after them.", "values": {"magnetic_order": "ferromagnetic", "kind_of_order_is_decided_in_this_method": false, "net_moment_μB_per_formula_unit": 1.0, "magnetisation_T": 0.086, "site_moments_μB": {"Pu": 1.15, "O1": -0.06, "O2": -0.07, "O3": -0.06}, "with_spin_orbit": {"sizes_of_spin_moments_μB": {"Pu": 1.06}, "net_spin_moment_μB_per_formula_unit": 0.97}, "without_it_on_the_same_k_points": {"sizes_of_spin_moments_μB": {"Pu": 1.15}, "net_spin_moment_μB_per_formula_unit": 1.0}, "list_of_orders": [{"order": "parallel spins", "energy_meV_per_magnetic_atom": 0}, {"order": "spins opposed in all of the Pu–Pu pairs at 5.63 Å, none at 5.71 Å and none at 5.89 Å", "energy_meV_per_magnetic_atom": 0.3}, {"order": "spins opposed in none of the Pu–Pu pairs at 5.63 Å, half at 5.71 Å and all at 5.89 Å", "energy_meV_per_magnetic_atom": 0.3}, {"order": "spins opposed in none of the Pu–Pu pairs at 5.63 Å, half at 5.71 Å and none at 5.89 Å", "energy_meV_per_magnetic_atom": 0.4}]}, "structure": {"cell": {"a": 5.631, "b": 5.89, "c": 9.781, "beta": 123.09}, "sites": [["Na", "2a", 0, 0, 0], ["Ca", "4e", 0.213, 0.059, 0.7369], ["Pu", "2d", 0.5, 0, 0.5], ["O", "4e", 0.1654, 0.1793, 0.4512], ["O", "4e", 0.2393, 0.7285, 0.4102], ["O", "4e", 0.4127, 0.0749, 0.2783]], "relaxed_in": "r²SCAN", "starting_structure": "a calculated one from the Alexandria database"}, "ground_state": {"method": "r²SCAN", "program": "dft", "energy_above_hull_meV_per_atom": 0}, "notes_on_the_results": {"notes": ["By their coarse meshes of k-points, the list's energies can be several meV off.", "The lowest orders that were compared lie within 1 meV per magnetic atom of each other, so in this method the crystal would order only below about 10 K, if at all, unless other pairs of spins couple more strongly.", "The magnetic order is undecided, since the lowest states are too close to rank with confidence. One of them has opposed spins and no net moment, and the values are for another.", "This is the lowest state found from nine collinear starts. The list's distances and energies, per Pu, are from rougher runs with fewer k-points, on the structure relaxed from parallel spins. With the full k-points, and relaxed only where that promised a gain, the best other state lies 0.3 meV per Pu higher. The gap depends on the order: in r²SCAN and on the same k-points, another state, with opposed spins and no net moment, has a gap that is 0.07 eV wider. The list leaves out further states, from +0.4 up."]}}